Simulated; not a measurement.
{"material": "P4₂/mnm MoO₂(100) on Fm-3m ZrC(100)", "family": "joints between two conductors", "design": {"substrate": "ZrC", "film": "MoO2 P4_2/mnm", "fit": 1}, "method": "One abrupt interface between two stoichiometric slabs in vacuum, at 0 K, with the film strained to the substrate. Indices are on the axes of each space group's standard setting. Each crystal was relaxed beforehand in r²SCAN+rVV10 in VASP. The learned potential PET-MAD ranked its faces and endings, and with D3 chose the arrangement, and but for magnetic metals and some other magnets set the film's thinning and inner displacements and each slab's far face, which DFT holds as they are. r²SCAN+rVV10 in our DFT code (PAW, 480 eV, dipole correction) relaxed up to 6 Å on each side of the interface, and the same atoms of each slab alone, for up to three pairs of endings. The values are those of the pair with the highest work of separation less the cost of its two cuts, which is the potential's less what the bare slabs gain in DFT.", "check_against_measurements": {"summary": "The works were compared with published values for 30 pairs. The 6 pairs of solid elements, whose values rest on estimated surface energies, were 0.27 J/m² off (root mean square), but the 24 of a metal on a carbide, nitride or boride, mostly measured as liquid drops and then raised by 28% (the median by which the solid metals' calculated surface energies exceed their liquids' measured surface tensions), were 1.3 J/m² too high on average, and their differences hardly beat predicting none (1.15 against 1.26 J/m²). The work functions of 41 faces, nearly all of elements, were 0.31 eV off, and 0.11 eV too low on average. Works between other compounds, and the distance, are unchecked. About a fifth of the library was added after this comparison: most of its magnets, ordered alloys and semimetals, every crystal of over 24 atoms, and those with Pr, Nd or a noble gas.", "properties": {"work of separation": {"bar": "missed, with an error in a change of 1.18 J/m², against a bar of 0.45 and 1.44 for predicting no change", "least_change_taken_as_resolved": "1.45 J/m²"}, "contact potential": {"bar": "missed, with an error in a change of 0.41 eV, against a bar of 0.30 and 0.82 for predicting no change", "least_change_taken_as_resolved": "0.45 eV"}}}, "warnings": ["MoO₂ is taken to have no magnetic order, and so has no spin here, whether or not r²SCAN would give it a moment.", "Nothing tests how far the two crystals would react in time, or whether this interface could be grown. Other faces, endings or oxygen contents can give very different values."], "caution": "Some of these results are doubtful; see the notes after them.", "substrate": {"formula": "ZrC", "space_group": "Fm-3m", "lattice_lengths_A": [4.705, 4.705, 4.705], "face": "(100)", "cells_in_the_ending": 1, "outer_planes_before_relaxing": "ZrC, ZrC at 2.4 Å", "on_the_relaxed_bare_face": "each element's outermost atom lies at a depth of 0.0 Å for C and 0.0 Å for Zr", "bare_work_function_eV": 4.09}, "film": {"formula": "MoO2", "space_group": "P4_2/mnm", "lattice_lengths_A": [4.912, 4.912, 2.706], "face": "(100)", "cells_in_the_ending": 1, "outer_planes_before_relaxing": "O, Mo at 1.1 Å, O at 2.1 Å, O at 2.5 Å", "on_the_relaxed_bare_face": "each element's outermost atom lies at a depth of 0.0 Å for O and 1.4 Å for Mo", "note": "The lattice lengths are the unstrained crystal's, and the bare levels the strained film's.", "bare_work_function_eV": 5.68}, "fit": "5 cells of MoO₂(100) on 6 of ZrC(100), with [01-2] along [01-3], in 66.4 Å² and 135 atoms; the film is strained by +2.2% and −2.2% in the plane and +0.0% along its normal", "values": {"work_of_separation_J_per_m2": 1.06, "shortest_distance_across_A": 2.0, "contact_potential_eV": 1.58}, "standard_errors": {}, "definitions": {"work_of_separation_J_per_m2": "The energy to part the interface into two relaxed slabs, with the film still strained.", "shortest_distance_across_A": "The shortest distance between an atom of the substrate and one of the film.", "contact_potential_eV": "The film's work function less the substrate's, on the bare faces that join."}, "search": ["the learned potential PET-MAD, with D3's dispersion, relaxed 32 placings, and has a work of separation of 1.07 J/m² for this one", "ZrC ends, before relaxing and in one cell of its face, in ZrC, ZrC at 2.4 Å", "MoO₂ ends, before relaxing and in one cell of its face, in O, Mo at 1.1 Å, O at 2.1 Å, O at 2.5 Å"], "other_endings": [], "bonding": "shortest distance across 2.00 Å (Mo–C, the film's atom first); contacts within 1.17 times their covalent radii and 0.7 Å of both atoms' shortest: Mo–C 3.0 per nm² at 2.00–2.08 Å, O–Zr 10.5 per nm² at 2.09–2.67 Å", "structure": {"cell_A": [[3.327, 6.654, 0.0], [-6.654, 6.654, 0.0], [0.0, 0.0, 38.4]], "symbols": "Zr C Zr C Zr C Zr C Zr C Zr C Zr C Zr C Zr C Zr C Zr C Zr C Zr C Zr C Zr C Zr C Zr C Zr C Zr C Zr C Zr C Zr C Zr C Zr C Zr C Zr C Zr C Zr C Zr C Zr C O Mo O O Mo O O Mo O O Mo O O Mo O O Mo O O Mo O O Mo O O Mo O O Mo O O Mo O O Mo O O Mo O O Mo O O Mo O O Mo O O Mo O O Mo O O Mo O O Mo O O Mo O O Mo O O Mo O O Mo O O Mo O", "substrate_atoms": 60, "positions_from_the_learned_potential_A": [[-0.0, 9.98, 7.61], [-1.67, 4.99, 7.53], [-1.66, 4.99, 9.9], [-0.0, 9.98, 9.86], [-3.33, 3.33, 12.22], [-1.66, 4.99, 12.22], [-1.67, 5.0, 14.53], [-0.02, 10.0, 14.58], [0.05, 9.92, 16.95], [-1.67, 5.05, 16.73], [-3.33, 6.65, 7.61], [-1.67, 8.31, 7.53], [-1.66, 8.32, 9.9], [-3.33, 6.65, 9.86], [-3.33, 6.65, 12.22], [-1.66, 8.32, 12.22], [-1.68, 8.34, 14.58], [-3.37, 6.65, 14.57], [-3.22, 6.65, 16.95], [-1.73, 8.35, 16.83], [-3.33, 9.98, 7.61], [-1.67, 11.64, 7.53], [-1.66, 11.65, 9.9], [-3.33, 9.98, 9.86], [-3.33, 9.98, 12.22], [-1.66, 11.65, 12.22], [-1.65, 11.63, 14.55], [-3.33, 9.97, 14.6], [-3.35, 9.96, 17.08], [-1.66, 11.55, 17.38], [3.32, 6.65, 7.61], [-4.99, 8.31, 7.53], [-4.99, 8.32, 9.9], [3.32, 6.65, 9.86], [0.0, 0.0, 12.22], [-4.99, 8.32, 12.22], [-4.98, 8.3, 14.59], [-6.61, 6.64, 14.61], [3.24, 6.64, 16.86], [-5.1, 8.21, 17.24], [-0.0, 3.33, 7.61], [1.66, 4.99, 7.53], [1.66, 4.99, 9.9], [-0.0, 3.33, 9.86], [0.0, 3.33, 12.22], [1.66, 4.99, 12.22], [1.68, 4.95, 14.55], [0.02, 3.31, 14.59], [-0.06, 3.36, 16.89], [1.75, 5.03, 16.76], [-0.0, 6.65, 7.61], [1.66, 8.31, 7.53], [1.66, 8.32, 9.9], [-0.0, 6.65, 9.86], [0.0, 6.65, 12.22], [1.66, 8.32, 12.22], [1.66, 8.32, 14.54], [0.01, 6.67, 14.55], [0.02, 6.64, 16.85], [-1.58, 1.69, 16.77], [1.0, 2.35, 30.87], [0.82, 3.71, 29.54], [0.92, 7.99, 28.66], [-0.48, 3.33, 28.28], [-1.14, 1.73, 27.12], [-2.51, 2.8, 26.11], [0.17, 2.12, 25.78], [0.84, 3.72, 24.69], [0.88, 7.94, 23.63], [-0.51, 3.24, 23.27], [-1.12, 1.6, 22.24], [-2.53, 2.79, 21.33], [0.08, 2.05, 20.56], [1.01, 3.66, 20.11], [0.11, 7.74, 18.76], [-4.99, 6.34, 30.87], [-5.17, 7.7, 29.54], [1.59, 5.33, 28.66], [0.19, 0.66, 28.28], [2.85, 5.72, 27.12], [1.49, 6.79, 26.11], [-5.82, 6.12, 25.78], [-5.15, 7.71, 24.69], [1.57, 5.41, 23.62], [0.31, 0.72, 23.26], [2.87, 5.88, 22.24], [1.52, 6.73, 21.03], [-5.75, 6.22, 20.16], [-5.03, 7.99, 19.32], [0.12, 4.58, 18.71], [-0.99, 10.33, 30.87], [-4.5, 5.04, 29.54], [-4.4, 9.32, 28.66], [-2.47, 11.31, 28.28], [-3.14, 9.72, 27.12], [-4.5, 10.78, 26.11], [-1.83, 10.11, 25.78], [-4.48, 5.05, 24.69], [-4.42, 9.33, 23.66], [-2.45, 11.34, 23.18], [-3.12, 9.54, 22.27], [-4.39, 10.86, 21.38], [-1.98, 10.11, 20.66], [-4.48, 4.9, 19.37], [-4.06, 9.88, 19.03], [-0.33, 7.67, 30.87], [-0.51, 9.03, 29.54], [-3.74, 6.66, 28.66], [-1.81, 8.65, 28.28], [-2.47, 7.06, 27.12], [-3.84, 8.12, 26.11], [-1.16, 7.45, 25.78], [-0.49, 9.04, 24.69], [-3.81, 6.64, 23.66], [-1.76, 8.66, 23.29], [-2.61, 7.02, 22.19], [-3.92, 8.11, 21.16], [-1.18, 7.36, 20.84], [-0.47, 9.17, 19.98], [-3.49, 6.67, 19.0], [0.34, 5.01, 30.87], [0.16, 6.37, 29.54], [-3.07, 4.0, 28.66], [-1.14, 5.99, 28.28], [-1.81, 4.39, 27.12], [-3.17, 5.46, 26.11], [-0.5, 4.79, 25.78], [0.17, 6.38, 24.69], [-3.11, 3.97, 23.71], [-1.19, 6.0, 23.37], [-1.93, 4.51, 22.33], [-3.26, 5.38, 21.23], [-0.49, 4.71, 21.1], [0.11, 6.18, 19.97], [-2.75, 3.81, 18.95]], "relaxed_positions_A": [[-0.0, 9.98, 7.61], [-1.67, 4.99, 7.53], [-1.66, 4.99, 9.9], [-0.0, 9.98, 9.86], [-3.33, 3.33, 12.22], [-1.66, 4.99, 12.22], [-1.68, 4.99, 14.55], [-0.01, 9.99, 14.59], [0.07, 9.9, 17.0], [-1.65, 5.09, 16.74], [-3.33, 6.65, 7.61], [-1.67, 8.31, 7.53], [-1.66, 8.32, 9.9], [-3.33, 6.65, 9.86], [-3.33, 6.65, 12.22], [-1.66, 8.32, 12.22], [-1.67, 8.35, 14.57], [-3.36, 6.64, 14.57], [-3.21, 6.66, 16.94], [-1.75, 8.34, 16.8], [-3.33, 9.98, 7.61], [-1.67, 11.64, 7.53], [-1.66, 11.65, 9.9], [-3.33, 9.98, 9.86], [-3.33, 9.98, 12.22], [-1.66, 11.65, 12.22], [-1.65, 11.64, 14.53], [-3.33, 9.97, 14.6], [-3.33, 9.96, 17.05], [-1.68, 11.6, 17.38], [3.32, 6.65, 7.61], [-4.99, 8.31, 7.53], [-4.99, 8.32, 9.9], [3.32, 6.65, 9.86], [0.0, 0.0, 12.22], [-4.99, 8.32, 12.22], [-4.98, 8.31, 14.58], [-6.62, 6.65, 14.62], [3.25, 6.64, 16.86], [-5.11, 8.25, 17.2], [-0.0, 3.33, 7.61], [1.66, 4.99, 7.53], [1.66, 4.99, 9.9], [-0.0, 3.33, 9.86], [0.0, 3.33, 12.22], [1.66, 4.99, 12.22], [1.68, 4.96, 14.56], [0.02, 3.32, 14.6], [-0.04, 3.36, 16.92], [1.77, 5.04, 16.77], [-0.0, 6.65, 7.61], [1.66, 8.31, 7.53], [1.66, 8.32, 9.9], [-0.0, 6.65, 9.86], [0.0, 6.65, 12.22], [1.66, 8.32, 12.22], [1.66, 8.32, 14.55], [0.01, 6.67, 14.55], [0.02, 6.64, 16.85], [-1.58, 1.7, 16.8], [1.1, 2.49, 30.82], [0.92, 3.86, 29.49], [1.02, 8.14, 28.61], [-0.38, 3.47, 28.23], [-1.05, 1.88, 27.07], [-2.41, 2.94, 26.06], [0.26, 2.27, 25.73], [0.93, 3.87, 24.64], [0.98, 8.09, 23.58], [-0.4, 3.37, 23.23], [-1.03, 1.74, 22.17], [-2.41, 2.93, 21.28], [0.12, 2.17, 20.45], [1.09, 3.74, 20.03], [-0.05, 7.91, 18.69], [-4.89, 6.49, 30.82], [-5.07, 7.85, 29.49], [1.68, 5.48, 28.61], [0.28, 0.81, 28.23], [2.94, 5.87, 27.07], [1.58, 6.94, 26.06], [-5.73, 6.26, 25.73], [-5.05, 7.86, 24.64], [1.66, 5.52, 23.57], [0.41, 0.84, 23.2], [3.0, 6.05, 22.09], [1.59, 6.88, 20.92], [-5.72, 6.31, 20.28], [-5.02, 8.05, 19.26], [0.19, 4.73, 18.71], [-0.9, 10.48, 30.82], [-4.41, 5.19, 29.49], [-4.31, 9.47, 28.61], [-2.38, 11.46, 28.23], [-3.04, 9.86, 27.07], [-4.41, 10.93, 26.06], [-1.73, 10.26, 25.73], [-4.39, 5.2, 24.64], [-4.32, 9.46, 23.66], [-2.36, 11.48, 23.14], [-3.07, 9.73, 22.24], [-4.29, 11.02, 21.28], [-1.9, 10.24, 20.62], [-4.47, 5.01, 19.31], [-3.92, 9.78, 19.05], [-0.23, 7.82, 30.82], [-0.41, 9.18, 29.49], [-3.64, 6.81, 28.61], [-1.71, 8.8, 28.23], [-2.38, 7.2, 27.07], [-3.74, 8.27, 26.06], [-1.07, 7.6, 25.73], [-0.4, 9.19, 24.64], [-3.67, 6.8, 23.65], [-1.68, 8.82, 23.28], [-2.57, 7.33, 22.16], [-3.95, 8.27, 21.18], [-1.1, 7.54, 20.9], [-0.4, 9.3, 19.97], [-3.48, 6.74, 19.01], [0.43, 5.15, 30.82], [0.25, 6.52, 29.49], [-2.98, 4.15, 28.61], [-1.05, 6.14, 28.23], [-1.71, 4.54, 27.07], [-3.08, 5.61, 26.06], [-0.4, 4.93, 25.73], [0.27, 6.53, 24.64], [-2.99, 4.1, 23.66], [-1.09, 6.1, 23.32], [-1.82, 4.63, 22.28], [-3.11, 5.58, 21.26], [-0.33, 4.78, 21.07], [0.12, 6.35, 19.95], [-2.72, 4.05, 18.97]], "largest_force_eV_per_A": 0.073}, "notes_on_the_results": {"warnings": ["The joined cell has rearranged, moving an atom of O in MoO₂ by 1.6 Å, and another search could end elsewhere."]}, "run_times": ["structure search with the learned potential PET-MAD and D3 (135 atoms): 263 s on 16 vCPUs (Intel Xeon).", "r²SCAN+rVV10 relaxation of a slab in our DFT code, 4 runs (60 to 135 atoms): 28 to 505 s each on 16 vCPUs (AMD EPYC, Intel Xeon).", "r²SCAN+rVV10 single point of a slab in our DFT code, 3 runs (60 to 135 atoms): 36 to 534 s each on 16 vCPUs (AMD EPYC, Intel Xeon)."]}